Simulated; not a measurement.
{"formula": "AgGe2As3", "space_group": "Cc", "property": "Seebeck coefficient against doping and temperature", "of": {"carriers": "electrons"}, "method": {"name": "Boltzmann equation at a constant relaxation time, on HSE06's bands with spin–orbit coupling, as our own script fitted them to its levels and r²SCAN's", "program": "The DFT code and BoltzTraP2 26.3.1", "known_error": "In our tests on five undoped semimetals at 300 K, it had the wrong sign in two, and missed the measured coefficients by 8 to 79 μV/K, while it gave another, Fe₂VAl, a false gap of about 1 eV. In later tests with the DFT code on ScAs and WSi₂, whose bands overlap by over 1 eV, it had the right signs, and missed their small coefficients by up to 7 μV/K. Our only test on a doped crystal whose bands overlap by over 0.1 eV in r²SCAN was Cu₃SbSe₄, which is really a semiconductor, and there it missed measured coefficients by up to 370 μV/K."}, "notes": ["BoltzTraP2 interpolated the bands from 693 k-points that symmetry leaves distinct, and misses further points near the edges by about 2 meV.", "Each mass is that of one parabolic band with as many electrons and the same conductivity or Seebeck coefficient. Those are of the electrons alone, and count the undoped crystal's own among them.", "The values without an axis are for grains of all orientations side by side. In so low a symmetry the axes are the conductivity's principal ones, which are found anew at each doping and temperature.", "While one sign of carrier conducts, the coefficient depends on how the relaxation time changes with energy, and not on its length. The second set of values has scattering in proportion to the density of states, which in doped crystals missed measurements by more, nearly always falling short, and sometimes had the wrong sign. Among undoped semimetals it had the measured sign in CoSi, NbP, NbAs, TaAs and ScAs, but on r²SCAN's bands not in Fe₂VAl.", "Doping only moves the Fermi level in the static crystal's bands, which is crude at 10²¹ per cm³. Phonon drag and polarons are left out, and whether the crystal can be so doped or so heated isn't calculated."], "caution": "Some of these results are doubtful; see the notes after them.", "structure": {"cell": {"a": 7.02, "b": 12.305, "c": 6.979, "beta": 107.91}, "sites": [["Ag", "4a", 0, 0.0816, 0], ["Ge", "4a", 0.0047, 0.2552, 0.5014], ["Ge", "4a", 0.4807, 0.0839, 0.4984], ["As", "4a", 0.1179, 0.422, 0.3728], ["As", "4a", 0.1223, 0.0931, 0.3806], ["As", "4a", 0.1274, 0.2554, 0.8802]], "relaxed_in": "r²SCAN", "starting_structure": "a calculated one from the Alexandria database"}, "values": {"net_doping_per_cm3": [1e+18, 1e+19, 1e+20, 1e+21], "seebeck_coefficient_microvolt_per_K": {"300 K": [31, 9, -56, null], "600 K": [18, 1, -89, -39], "900 K": [-5, -16, -92, -58]}, "seebeck_coefficient_with_scattering_by_density_of_states_microvolt_per_K": {"300 K": [-24, -34, -20, null], "600 K": [-29, -32, -32, -11], "900 K": [-34, -35, -37, -11]}, "seebeck_coefficient_by_axis_microvolt_per_K": {"best conducting": {"300 K": [64, 36, -59, null], "600 K": [56, 35, -97, -43], "900 K": [27, 13, -99, -61]}, "second": {"300 K": [-19, -27, -55, null], "600 K": [-47, -54, -83, -30], "900 K": [-60, -64, -85, -49]}, "third": {"300 K": [11, -7, -51, null], "600 K": [-6, -20, -80, -35], "900 K": [-25, -33, -84, -56]}}, "conductivity_over_relaxation_time_1e18_per_ohm_m_s": {"300 K": [5.3, 5.1, 14, null], "600 K": [8.3, 8.2, 14, 82], "900 K": [12, 12, 16, 79]}, "conductivity_over_relaxation_time_by_axis_1e18_per_ohm_m_s": {"best conducting": {"300 K": [8.3, 7.5, 20, null], "600 K": [13, 13, 21, 150], "900 K": [20, 20, 25, 150]}, "second": {"300 K": [3.8, 4.0, 11, null], "600 K": [5.9, 6.1, 11, 52], "900 K": [8.9, 9.1, 13, 51]}, "third": {"300 K": [3.8, 3.8, 9.7, null], "600 K": [5.6, 5.6, 9.7, 40], "900 K": [7.8, 7.9, 10, 40]}}, "undoped_seebeck_coefficient_microvolt_per_K": {"300 K": 33, "600 K": 20, "900 K": -4}, "undoped_seebeck_coefficient_with_scattering_by_density_of_states_microvolt_per_K": {"300 K": -23, "600 K": -28, "900 K": -33}, "undoped_seebeck_coefficient_by_axis_microvolt_per_K": {"best conducting": {"300 K": 66, "600 K": 59, "900 K": 28}, "second": {"300 K": -18, "600 K": -46, "900 K": -60}, "third": {"300 K": 13, "600 K": -4, "900 K": -24}}, "undoped_conductivity_over_relaxation_time_1e18_per_ohm_m_s": {"300 K": 5.3, "600 K": 8.3, "900 K": 12}, "undoped_conductivity_over_relaxation_time_by_axis_1e18_per_ohm_m_s": {"best conducting": {"300 K": 8.4, "600 K": 13, "900 K": 20}, "second": {"300 K": 3.8, "600 K": 5.8, "900 K": 8.9}, "third": {"300 K": 3.8, "600 K": 5.6, "900 K": 7.8}}, "undoped_carriers_of_each_sign_per_cm3": {"300 K": 1.6e+19, "600 K": 2.9e+19, "900 K": 5.2e+19}, "fermi_level_above_the_conduction_band_bottom_eV": {"300 K": [0.09, 0.1, 0.25, null], "600 K": [0.1, 0.11, 0.23, 0.62], "900 K": [0.12, 0.13, 0.22, 0.61]}, "conductivity_mass_in_electron_masses": {"300 K": [0.18, 0.18, 0.21, null], "600 K": [0.19, 0.2, 0.22, 0.34], "900 K": [0.22, 0.22, 0.23, 0.36]}, "seebeck_mass_in_electron_masses": {"300 K": [0.27, 0.27, 0.41, null], "600 K": [0.34, 0.34, 0.42, 0.66], "900 K": [0.41, 0.41, 0.46, 0.66]}, "highest_power_factor_over_relaxation_time_1e10_W_per_m_K2_s": {"300 K": 5.5, "600 K": 18, "900 K": 33}, "doping_at_that_power_factor_per_cm3": {"300 K": 5e+20, "600 K": 5e+20, "900 K": 5e+20}, "seebeck_coefficient_at_that_power_factor_microvolt_per_K": {"300 K": -32, "600 K": -61, "900 K": -84}, "with_a_coefficient_of_at_least_100_microvolt_per_K": {"highest_power_factor_over_relaxation_time_1e10_W_per_m_K2_s": {"900 K": 30}, "doping_at_that_power_factor_per_cm3": {"900 K": 3e+20}, "seebeck_coefficient_at_that_power_factor_microvolt_per_K": {"900 K": -101}}, "overlap_of_these_bands_eV": 0.12}, "ground_state": {"method": "r²SCAN", "program": "dft", "energy_above_hull_meV_per_atom": 73, "magnetic_order": "none"}, "notes_on_the_results": {"notes": ["The bands are r²SCAN's, corrected by a fit to HSE06's own levels at 62 k-points. Near the edges the fit misses a point that is left out of it by about 23 meV, on average.", "The bands have an overlap of 0.12 eV, against an overlap of 0.35 eV in r²SCAN with spin–orbit coupling. A narrow gap or an overlap can change much with the method, and these results with it. HSE06 was made self-consistent on a thin k-mesh, which can widen a narrow gap by about 0.05 eV.", "Within 0.3 eV of their bottom, the conduction bands have minima at a point near k = (0.3, 1, −0.3) (2 valleys) and at Γ (one valley, 0.20 eV higher). Here k is in the reciprocal axes of the conventional cell. Valleys with a barrier of under 15 meV between them count as one.", "If the real crystal has a gap, even HSE06 may leave it too narrow or closed, since the structure was relaxed without one, which can move the bonds that set it.", "The undoped crystal's own electrons and holes change the coefficient by 10 μV/K or more up to 10¹⁹ per cm³ at 300 K, up to 10²⁰ at 600 K and up to 10²⁰ at 900 K, and the second set's often at heavier doping and lower temperature too. Those values, of which some even have their sign reversed, hang on the overlap, and on giving electrons and holes the same relaxation time.", "The undoped values hang on the overlap, and the coefficient above all on the assumption that electrons and holes have the same relaxation time. At 300 and 600 K the two sets disagree even in its sign, so the bands alone don't settle it.", "A null Seebeck coefficient at one doping is where the Fermi level would lie over 0.5 eV beyond the overlap, which wasn't calculated.", "The highest power factor is sought among the dopings of 10¹⁷ to 10²¹ per cm³ that give the coefficient the carriers' own sign, and leave the Fermi level within 0.5 eV of the overlap. At 300, 600 and 900 K its coefficient is under 100 μV/K in size, so the carriers' own conduction of heat would leave a poor thermoelectric."]}, "run_times": {"this_property": ["r²SCAN+SOC single point with band energies, 18 runs (12 atoms, 192 k-points): from 49 s (bands at 4 k-points) to 2.0 min (bands at 81 k-points) on 16 vCPUs (AMD EPYC), summing to 28 min.", "Gaussian-process model of a hybrid's correction to the bands, 5 runs: 2 to 3 s each on 4 vCPUs (AMD EPYC), summing to 13 s.", "HSE06+SOC single point with band energies, 8 runs (12 atoms, 18 k-points, light settings): from 1.7 min (bands at 6 k-points) to 3.3 min (bands at 9 k-points) on 32 vCPUs, summing to 17 min.", "BoltzTraP2, band interpolation and Boltzmann transport (12 atoms, 12 bands, 693 irreducible k-points): 27 s on 4 vCPUs (AMD EPYC).", "BoltzTraP2, band interpolation and search for valleys (12 atoms, 12 bands, 693 irreducible k-points): 20 s on 4 vCPUs (AMD EPYC).", "Together these used 17 vCPU-hours."]}}